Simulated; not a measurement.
{"title": "Diffusion of Pd through MoSi₂, by Si vacancies", "series": ["Guests in MoSi₂, on the Si site", "Pd in silicides, on a non-metal's site"], "method": "Plane-wave PAW DFT in our DFT code, in a neutral periodic cell of the ideal crystal, of fixed size, at 0 K, with no zero-point energy or spin–orbit coupling. The learned potential PET-OMat-S 1.0 proposed starting structures, and gives none of the values. r²SCAN relaxed them with quicker settings: a 2×2×2 k-mesh, a smearing of 0.2 eV, coarser grids, larger cores for a host's late metals, and plane waves that fade out around 390 eV. r²SCAN's energies are single points at those structures, on a 5×5×5 mesh (interpolated from a coarser one) with that cutoff at 450 eV and a search for lower electronic and magnetic states, and are extrapolated from a smearing of 0.1 eV to none. PBEsol, RPBE and optB86b-vdW gave single points on the coarse mesh, with spin only where r²SCAN has moments and with those structures stretched to each one's own lattice, and take r²SCAN's correction for the mesh.", "search": "The potential found 17 forms and tried 45 paths between them. r²SCAN then made 13 relaxations, screened the saddles that could matter by single points, and made 3 climbing-image elastic bands, from bent starts. No saddle's vibrations were calculated. The search allows one vacancy, within 4.7 Å of the guest, and at most one host atom on a wrong site, so it leaves out clusters of vacancies. This is diffusion through the perfect lattice, while in a real film grain boundaries are often much faster.", "definitions": "The migration barrier is the highest saddle of the lowest path found on which the guest can travel without end, over the defect's lowest form. The pair has to travel as a whole, so the vacancy must also get round the guest, or leave it and come back. A binding energy is positive where the two attract. The activation energies are the highest saddle over the lone guest on its site, with and without the cost of making the vacancy, and hold at low temperature while few guests are paired. But where a vacancy costs less than the binding energy, most guests on these sites are paired in equilibrium, so the one with equilibrium vacancies counts from the pair, and equals the migration barrier. Clusters aren't allowed for. A guest that prefers another sort of site has to pay that difference too. A removed host atom goes to a reservoir at either of two limits. Each is where the host meets that pure element (body-centred cubic Mo; diamond-cubic Si) or, if that comes first, where the other element's vacancies cost nothing. Each method has its own limits, which are named as in r²SCAN. These are outer bounds, which ignore antisites, the host's other compounds and any that the guest would form. A relaxation volume is by how much the defect would swell the crystal at a fixed shape (which the bulk modulus also assumes), and directions are on the conventional cell's three axes.", "known_errors": "Against measurements, the main method's activation energies with equilibrium vacancies, taken at a pure element's chemical potential or midway between the two and not at these records' narrower limits, were 51% off on average (2.25 eV, and at worst 101% too high, for Mo in MoSi₂) for 10 cases in TiC, ZrC, NbC, NiAl, MoSi₂, TiSi₂, CoSi₂ and TiN, and 9 were too high. That misses our mark for the values. The other functionals erred alike. The cell's size and the search's limits explain a part. The rest, which wasn't tested, is probably that real samples are off stoichiometry, and diffuse by clusters of defects or along boundaries. So diffusion in a real film may be many decades faster. The barrier wasn't checked apart from the other terms. In tests, a final mesh 1.6 times as dense moved 9 barriers by 0.01 eV on average (0.4% of their size, and 0.03 eV at most), and 21 vacancies' formation energies by 0.03 eV on average (1.4% of their size, and 0.13 eV at most). Cells of twice the size moved 14 barriers by 0.09 eV on average (3.0% of their size, and 0.39 eV at most), and 12 vacancies' formation energies by 0.07 eV on average (2.3% of their size, and 0.29 eV at most). VASP in our DFT code's place moved 7 barriers by 0.01 eV on average (0.3% of their size, and 0.02 eV at most), and 4 vacancies' formation energies by 0.01 eV on average (0.3% of their size, and 0.02 eV at most). The search can miss a lower path or form. Of 53 routes that a test searched again, twice as hard and with other potentials, 4 ended with a saddle or a resting form over 0.1 eV lower, and 2 with one that much higher, by up to 23% of the barrier. Binding energies are less sure in proportion. The denser mesh moved 7 of them by 0.03 eV on average (9% of their size, and 0.06 eV at most), and the larger cells moved 10 by 0.04 eV (10%, and 0.14 eV at most).", "doubts": ["Some of these results are doubtful; see the notes after them."], "host": {"name": "MoSi₂", "structure": "tetragonal MoSi₂ type", "space_group": "I4/mmm (139)", "r²SCAN lattice constants, Å": [3.202, 3.202, 7.819], "r²SCAN bulk modulus, GPa": 219, "supercell": "192 sites, at least 15.01 Å from their images", "formation energy, eV per atom": {"r²SCAN": -0.47, "PBEsol": -0.6, "RPBE": -0.46, "optB86b-vdW": -0.46}, "r²SCAN mean Bader charges, e": {"Mo": 0.15, "Si": -0.08}, "r²SCAN chemical potentials, in eV from the pure elements'": {"Mo-rich": {"Si": -0.71}, "Si-rich": {"Mo": -1.41}}}, "values": {"migration barrier, eV": {"r²SCAN": 1.08, "PBEsol": 0.85, "RPBE": 0.87, "optB86b-vdW": 0.82}, "binding energy of the lowest pair, eV": {"r²SCAN": 0.19, "PBEsol": 0.02, "RPBE": 0.09, "optB86b-vdW": 0.05}, "activation energy at a fixed concentration of vacancies, eV": {"r²SCAN": 0.89, "PBEsol": 0.83, "RPBE": 0.78, "optB86b-vdW": 0.77}, "r²SCAN binding energy of a pair 4.52 Å apart, partly with the quicker settings, eV": -0.5, "the path's highest hop that moves the guest": {"in which": "the guest moves 0.98 Å", "its top over the lowest pair, eV": {"r²SCAN": 0.34, "PBEsol": 0.29, "RPBE": 0.28, "optB86b-vdW": 0.29}}, "directions": "That barrier is for travel within the (0 0 1) plane or any equivalent. A vacancy that goes further than 4.7 Å from the guest wasn't tried, and might open more directions at that barrier.", "migration barrier in all three dimensions (an upper bound), eV": {"r²SCAN": 2.61, "PBEsol": 2.55, "RPBE": 2.38, "optB86b-vdW": 2.36}, "agreement": "r²SCAN, PBEsol, RPBE and optB86b-vdW put the migration barrier from 0.82 to 1.08 eV, a spread of 24% of r²SCAN's value."}, "rates": {"about": "Each is log₁₀ of a rate in s⁻¹, as ν exp(−E/kT) with that functional's energy. ν is 4.2 THz, the frequency in a sine-shaped well of the limiting hop's r²SCAN height, length and mass. That leaves out the entropy and the number of equivalent hops, which can add two or more decades, and an error of 0.1 eV is 0.75 decades at 400 °C.", "one pair's passages over the highest saddle": {"100 °C": {"r²SCAN": -2.0, "PBEsol": 1.1, "RPBE": 0.9, "optB86b-vdW": 1.5}, "400 °C": {"r²SCAN": 4.5, "PBEsol": 6.2, "RPBE": 6.1, "optB86b-vdW": 6.5}, "800 °C": {"r²SCAN": 7.6, "PBEsol": 8.6, "RPBE": 8.6, "optB86b-vdW": 8.8}}}, "the lowest form, in r²SCAN": {"form": "The guest lies off the sites, 1.31 Å from the nearest. Empty sites: Si (1.3 Å from the guest), Si (1.3 Å from the guest).", "guest's nearest atoms' distances, Å": {"Mo": [2.53, 2.53, 3.16, 3.16, 3.16, 3.16], "Si": [2.56, 2.56, 2.56, 2.56]}, "guest's Bader charge, e": -0.49, "guest's Bader volume, Å³": 17.1, "guest's moment, μB": 0.0, "relaxation volume, Å³": 1.6, "atoms around the guest (x y z from it, Å)": "Mo 0.90 -0.90 2.18; Mo -0.90 0.90 -2.18; Si -2.36 -0.70 -0.69; Si -0.71 -2.36 0.69; Si 0.71 2.36 -0.69; Si 2.36 0.71 0.69; Mo -0.78 -2.36 -1.95; Mo 0.78 2.36 1.95; Mo 2.36 0.78 -1.95; Mo -2.36 -0.78 1.95; Si -0.80 0.80 3.19; Si 0.80 -0.80 -3.19; Si -2.37 2.37 -0.67; Si 2.37 -2.37 0.67"}, "the highest saddle, in r²SCAN": {"on a hop in which": "an atom of Si moves 2.63 Å", "that atom's nearest atoms' distances, Å": {"Mo": [2.38, 2.45, 3.01, 3.04], "Si": [2.57, 2.65, 2.7]}, "guest's nearest atoms' distances, Å": {"Si": [2.51, 2.54, 2.57, 3.12], "Mo": [2.69, 2.71, 2.73, 2.76, 2.8]}, "guest's Bader charge, e": -0.79, "guest's Bader volume, Å³": 15.5, "guest's moment, μB": 0.0, "relaxation volume, Å³": 4.9}, "path": {"about": "Energies here are r²SCAN's with the quicker settings, over form A, which is the lowest with the final ones. These hops can be repeated without end, and each round advances the guest by 1.6 Å along [1 0 0] on average.", "forms": {"A": {"energy, eV": 0.0, "form": "The guest lies off the sites, 1.31 Å from the nearest. Empty sites: Si (1.3 Å from the guest), Si (1.3 Å from the guest)."}, "B": {"energy, eV": 0.23, "form": "The guest is on a site of Si, 0.34 Å from its centre. Empty site: Si (2.3 Å from the guest)."}, "C": {"energy, eV": 0.69, "form": "The guest is on a site of Si, 0.34 Å from its centre. Empty site: Si (2.9 Å from the guest)."}}, "hops": [{"from": "A", "to": "B", "in which": "the guest moves 0.98 Å", "top, eV": 0.28}, {"from": "B", "to": "C", "in which": "an atom of Si moves 2.63 Å"}, {"from": "C", "to": "B", "in which": "an atom of Si moves 2.63 Å"}, {"from": "B", "to": "A", "in which": "the guest moves 0.98 Å", "top, eV": 0.28}]}, "notes_on_the_results": {"doubts": ["In r²SCAN the guest and a vacancy on the Si sites still repel by 0.50 eV when 4.52 Å apart. If that comes from the cell's size, that site's solution, binding and activation energies are off by up to as much.", "A host atom's hop limits the path, and atoms can take wrong sites well under its top. Cycles with two host atoms on wrong sites weren't tried, so the barrier is an upper bound."]}, "run_times": ["r²SCAN relaxation of the perfect supercell, in our DFT code (192 atoms): 129 s on 16 vCPUs (AMD EPYC).", "r²SCAN single points at the full cutoff, on the fine mesh with a search for lower electronic states, and on the coarse mesh, in our DFT code, 7 runs (191 to 192 atoms): 674 to 4,364 s each on 32 vCPUs (AMD EPYC, Intel Xeon).", "single points in PBEsol, RPBE, optB86b-vdW, in our DFT code, 4 runs (191 to 192 atoms): 216 to 1,850 s each on 8 vCPUs (AMD EPYC).", "relaxations of a reference crystal or molecule in each functional, in our DFT code, 8 runs (1 to 8 atoms): 5 to 59 s each on 8 vCPUs (AMD EPYC, Intel Xeon).", "a search for forms and paths with the learned potential PET-OMat-S 1.0, which only proposes structures (191 atoms): 540 s on 8 vCPUs (Intel Xeon).", "a stretch of the search for the lowest path, which is many r²SCAN relaxations and elastic bands, in our DFT code, 2 runs (191 atoms): 2,001 to 2,715 s each on 16 vCPUs (AMD EPYC, Intel Xeon).", "a search for single sites' forms with the learned potential PET-OMat-S 1.0, which only proposes structures, 2 runs (191 to 192 atoms): 71 to 585 s each on 4 vCPUs (AMD EPYC, Intel Xeon).", "r²SCAN relaxations of one site, in our DFT code, 2 runs (191 to 192 atoms): 144 to 183 s each on 8 vCPUs (AMD EPYC)."]}